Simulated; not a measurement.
{"formula": "Rh2S2BrCl", "space_group": "Cm", "property": "spin–orbit splittings at the band edges", "method": {"name": "r²SCAN with spin–orbit coupling", "program": "dft", "known_error": "In our tests on 11 semiconductors with no atom heavier than tellurium, r²SCAN's split-off energies were typically 5% under the measured ones (in Carrier and Wei, arXiv:cond-mat/0403409), while its gaps are usually too narrow, and its spin splittings have had only one test against measurement (Sakano et al., arXiv:1205.3005)."}, "notes": ["The bands, and so the gap, were made self-consistent with spin–orbit coupling, with no atom moved.", "Coordinates of k are in the reciprocal axes of the conventional cell."], "caution": "Some of these results are doubtful; see the notes after them.", "values": {"r²SCAN_gap_without_the_coupling_eV": 0.97, "r²SCAN_gap_with_the_coupling_eV": 0.96, "valence_top_at": "near k = (1, 0, −0.42)", "conduction_bottom_at": "zone-boundary point k = (1, 0, −0.5)", "valence_spin_splitting_meV": 12, "valence_spin_splitting_coefficient_α_eV_Å": 0.1, "conduction_spin_splitting_meV": 0, "conduction_spin_splitting_coefficient_α_eV_Å": "under 0.05"}, "structure": {"cell": {"a": 12.826, "b": 3.413, "c": 6.298, "beta": 117.64}, "sites": [["Rh", "2a", 0, 0, 0], ["Rh", "2a", 0.4948, 0, 0.4653], ["S", "2a", 0.5999, 0, 0.2554], ["S", "2a", 0.8924, 0, 0.2093], ["Br", "2a", 0.1316, 0, 0.7887], ["Cl", "2a", 0.3775, 0, 0.69]], "relaxed_in": "r²SCAN+rVV10", "starting_structure": "a calculated one from the Open Quantum Materials Database"}, "ground_state": {"method": "r²SCAN+rVV10", "program": "dft", "energy_above_hull_meV_per_atom": 27, "magnetic_order": "none"}, "notes_on_the_results": {"notes": ["r²SCAN's gap with the coupling, 0.96 eV, is well under HSE06's with spin–orbit coupling, 1.90, which can make the spin splittings many times too large.", "Without the coupling, neither edge is a threefold level that lies clear of the other bands, so no split-off energy is given.", "Spins at the valence edge: the band's two branches lie 12 meV apart. The edge lies 0.094 Å⁻¹ from the zone-boundary point k = (1, 0, −0.5), where time reversal makes them meet, and 7.4 meV higher than the band there. Near that point they part by 2αk, with a linear coefficient α of 0.10 eV Å along [0 1 0], 0.08 along [1 0 3], and next to nothing at right angles to both. The spins mix Rashba's pattern with Dresselhaus's. Their component along any one axis makes up at most 61% of their squared length, with each direction of k weighted by its splitting squared. Rashba's pattern makes up 73% of the spins' squared length, with the same weights.", "Spins at the conduction edge: the band's two branches lie within 1 meV of each other. Near the zone-boundary point k = (1, 0, −0.5) they have no splitting that is linear in k, or one with a coefficient under 0.05 eV Å. The fit gives about 0.037, which is too small to be resolved here.", "The remaining notes are on the crystal's structure and ground state.", "In our tests on compounds of Rh, Ir, Pd, Pt or Au with oxygen or a halogen, so narrow a gap in r²SCAN+rVV10 was typically 45 to 65% narrower than HSE06's, which may itself be too wide."]}, "run_times": {"this_property": ["r²SCAN single point, 2 runs (6 atoms): 7 s (80 k-points) and 17 s (324 k-points) on 4 vCPUs (Intel Xeon).", "r²SCAN single point with band energies, 2 runs (6 atoms, 80 k-points): 16 s (bands at 159 k-points) and 16 s (bands at 29 k-points) on 4 vCPUs (Intel Xeon).", "r²SCAN+SOC single point with band energies (6 atoms, 80 k-points, with a search for the band edges over many further k-points): 17 s on 16 vCPUs (Intel Xeon).", "Together these used 8.3 vCPU-minutes."]}}